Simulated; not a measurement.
{"formula": "Cu2HgSiTe3Se", "space_group": "Cm", "property": "point defect", "of": {"defect": "F on Se's site"}, "method": {"name": "HSE06 supercell at one k-point, with the atoms held where r²SCAN+rVV10 left them after a search in PBEsol, and corrected for its size", "program": "VASP 6.6.1, with our DFT code for the band gap and the permittivities, and pydefect 0.10.1 for the correction", "known_error": "Twenty donors' levels were 0.13 eV from measured ones on average, but the eight deeper than 0.1 eV were 0.3 off and the worst 1.2."}, "notes": ["Charges from +1 to −1 were calculated, in a supercell of 48 atoms whose images lie 11.1 Å apart. There, at one mean-value k-point, away from Γ, VASP relaxed twelve defect structures with PBEsol, and then, with r²SCAN+rVV10, the best at each charge that the defect held. A relaxation stops, often at its first step in the second functional, once it is predicted to gain under 4 meV more in the first or 8 meV in the second, and that gain is counted. One that runs out of steps may have up to 50 meV left. The size correction (after Kumagai and Oba) uses a static permittivity of 12.6 to 16.6 by axis, from our DFT code's perturbation theory with r²SCAN. That functional gives this crystal a direct gap of only 0.27 eV, so the permittivity is a rough one, from a coarse k-mesh that avoids the points of high symmetry.", "A shallow level's depth isn't the hybrid's own, since the model takes its mass and permittivity from the study in r²SCAN.", "The remaining notes are on the crystal's structure and ground state.", "r²SCAN+rVV10 puts Cu's and Ag's filled d levels too high, so such a compound's gap is typically 0.6 to 1.1 eV too narrow, and can close.", "With spin–orbit coupling a gap in r²SCAN+rVV10 is usually too narrow, so it needn't be nearer the real one than the gap without."], "caution": "Some of these results are doubtful; see the notes after them.", "values": {"host_band_gap_eV": 0.7, "stable_charges": [1, 0], "transition_levels": [{"charges": "+1/0", "above_valence_band_eV": 0.7, "below_conduction_band_eV": 0.0, "kind": "shallow donor"}]}, "structure": {"cell": {"a": 8.51, "b": 8.543, "c": 7.121, "beta": 126.05}, "sites": [["Cu", "4b", 0, 0.2365, 0], ["Hg", "2a", 0.5011, 0, 0.4891], ["Si", "2a", 0.0069, 0, 0.4757], ["Te", "2a", 0.6368, 0, 0.2091], ["Te", "4b", 0.1328, 0.2275, 0.7585], ["Se", "2a", 0.0989, 0, 0.2275]], "relaxed_in": "r²SCAN+rVV10", "starting_structure": "a calculated one from the Open Quantum Materials Database"}, "ground_state": {"method": "r²SCAN+rVV10", "program": "our DFT code", "energy_above_hull_meV_per_atom": 23, "magnetic_order": "none"}, "notes_on_the_results": {"notes": ["VASP then ran HSE06 on three of the defect's structures and on the perfect cell, with the atoms held. Those are the states that were stable in r²SCAN or might become so, and the hybrid hasn't tested any other charge. The valence-band top is the perfect cell's highest level, moved by r²SCAN's step from its k-point to the true top, and the gap of 0.7 eV is HSE06's by our DFT code. Spin–orbit coupling is left out, and may narrow that gap by up to a few tenths of an eV.", "As the Fermi level rises through the gap, the defect's charge goes from +1 to 0. (+1/0) is shallow: no deeper state of its electron was found, and a hydrogen-like model with a calculated band mass of 0.16 free-electron masses binds it by under 0.01 eV. No negative state was found to be stable in the gap (though the crossing (+1/−1) lies only 0.26 eV inside the conduction band).", "Counting from the valence-band top, the study from r²SCAN+rVV10's energies, in the same gap, has (+1/0) shallow, under 0.01 eV from the conduction-band bottom by a hydrogen-like model.", "At a charge of +1, it has 1 Si at 1.62 Å, where Se had 1 Si at 2.32 Å, 2 Cu at 2.41 Å and 1 Hg at 2.77 Å (of which 2 Cu are now 3.53 Å away and 1 Hg is now 3.60 Å away), and lies 0.9 Å off the site, and 2 Cu atoms have moved 0.6 to 0.7 Å away from the defect's site.", "With so narrow a gap in r²SCAN the bands are far from parabolic, so the band mass is rough, and so is a shallow level's depth. Only the nearest neighbours are listed, so longer bonds may be left out."]}, "run_times": {"this_property": ["Our DFT code, r²SCAN single point, 2 runs (8 atoms): 12 s (48 k-points) and 28 s (200 k-points) on 4 vCPUs (AMD EPYC).", "Our DFT code, r²SCAN single point with band energies (8 atoms, 5×5×5 k-mesh, bands at 172 k-points): 15 s on 16 vCPUs (AMD EPYC).", "Our DFT code, r²SCAN single point with band energies, 3 runs (8 atoms): from 11 s (100 k-points, bands at 4 k-points) to 20 s (5×5×5 k-mesh, bands at 5 k-points) on 4 vCPUs, summing to 51 s.", "Our DFT code, HSE06 single point with band energies, 2 runs (8 atoms, 75 k-points): 2.1 min (bands at 2 k-points) and 2.1 min (bands at 5 k-points) on 16 vCPUs (AMD EPYC).", "Our DFT code, HSE06 single point (8 atoms, 75 k-points): 81 s on 16 vCPUs (AMD EPYC).", "Our DFT code, r²SCAN DFPT permittivity and Born charges with their ground state (8 atoms, 45 k-points): 13 min on 4 vCPUs (Intel Xeon 6975P-C).", "Our DFT code, r²SCAN DFPT Γ-point phonons with their ground state (8 atoms, 45 k-points): 39 min on 4 vCPUs (AMD EPYC 9R45).", "pydefect, finite-size charge corrections, 13 runs: 2 to 4 s each on 4 vCPUs, summing to 37 s.", "Its runs, timed or not, include those on the perfect crystal, and the semilocal search for the defect's structures."]}}